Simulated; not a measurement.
{"formula": "Ga2SbSe4", "space_group": "P4/nnc", "property": "point defect", "of": {"defect": "Sb vacancy"}, "method": {"name": "r²SCAN+rVV10 supercell at one k-point, searched from several starting structures in PBEsol, corrected for its size, and set against HSE06's band edges", "program": "VASP 6.6.1, with our DFT code for the band edges and the permittivity, and pydefect 0.10.1 for the correction"}, "notes": ["Charges from +3 to −3 were calculated, in a supercell of 56 atoms whose images lie 10.8 Å apart. There, at one mean-value k-point, away from Γ, VASP relaxed 22 defect structures with PBEsol, and then, with r²SCAN+rVV10, the best at each charge that the defect held. A relaxation stops, often at its first step in the second functional, once it is predicted to gain under 4 meV more in the first or 8 meV in the second, and that gain is counted. One that runs out of steps may have up to 50 meV left. The size correction (after Kumagai and Oba) uses a static permittivity of 11 to 27 by axis.", "The remaining notes are on the crystal's structure and ground state.", "The gap in r²SCAN+rVV10 is typically 20 to 30% too narrow, by our tests."], "caution": "Some of these results are doubtful; see the notes after them.", "structure": {"origin_choice": 2, "cell": {"a": 7.666, "c": 12.523}, "sites": [["Ga", "4c", 0.25, 0.75, 0.75], ["Ga", "4d", 0.25, 0.75, 0], ["Sb", "4e", 0.25, 0.25, 0.128], ["Se", "16k", 0.0746, 0.585, 0.126]], "relaxed_in": "r²SCAN+rVV10", "starting_structure": "a guess, made by putting other elements into another crystal's structure, and relaxing or resizing it with learned potentials"}, "values": {"host_band_gap_eV": 2.48, "stable_charges": null, "transition_levels": [{"charges": "0/-1", "above_valence_band_eV": null, "below_conduction_band_eV": null}, {"charges": "-1/-2", "above_valence_band_eV": 1.44, "below_conduction_band_eV": 1.04}, {"charges": "-2/-3", "above_valence_band_eV": 1.76, "below_conduction_band_eV": 0.72}], "formation_energy_with_fermi_level_at_valence_band_top_eV": {"0": null, "-1": 2.23, "-2": 3.68, "-3": 5.44}, "formation_energy_with_fermi_level_in_mid_gap_eV": 0.99, "growth_for_these_energies": {"favours_the_defect": "most", "chemical_potentials_from_elements_at_0_K_eV": {"Sb": -0.12}, "in_equilibrium_with": ["solid Ga₂Se₃ from the Materials Project", "solid Sb₂Se₃ from the Materials Project"]}, "opposite_growth": {"chemical_potentials_from_elements_at_0_K_eV": {"Sb": 0.0}, "in_equilibrium_with": ["elemental Sb"], "adds_to_formation_energy_eV": 0.12}, "unpaired_electrons": {"-1": 0, "-2": 1, "-3": 0}, "capture_of_a_carrier": {"charge_before": -2, "captures": "hole", "zero_phonon_line_eV": 1.44, "relaxation_energy_eV": 0.99, "mean_phonon_energy_meV": 9, "huang_rhys_factor": 106.5, "classical_barrier_to_nonradiative_capture_eV": 0.05, "emission_peak_if_radiative_eV": null, "emission_width_at_300_K_eV": null}}, "ground_state": {"method": "r²SCAN+rVV10", "program": "our DFT code", "energy_above_hull_meV_per_atom": 0, "magnetic_order": "none"}, "notes_on_the_results": {"notes": ["Aligned by the mean electrostatic potential, HSE06's valence-band top lies 0.20 eV below r²SCAN+rVV10's, and its conduction-band bottom 0.26 eV above r²SCAN+rVV10's, whose gap is 2.02 eV with the supercell's settings. These values leave out spin–orbit coupling, which narrows the ground state's gap by 0.07 eV. Unless it is said below, a deep level stays put while those edges move, so its depth changes by that edge's shift.", "The level (0/−1) isn't settled: at a charge of 0, the search for a trapped hole found only one that has at most a quarter of its orbital on any one atom, and whose depth this method can't give. Such a carrier can still be a small polaron that one atom shares with its neighbours. By r²SCAN or r²SCAN+rVV10, with the self-interaction taken out, most that we examined had over two thirds of their orbital on seven atoms. At a charge of +3 the hole has a wide orbital made of the band's own states, so that hole's energy is counted from the valence-band top, and moves with it from r²SCAN to HSE06.", "At a charge of +3, one Sb atom nearby moves 1.6 Å, to lie between two empty sites, and then has 8 Se at 2.87 to 3.42 Å. At a charge of −1, one Sb atom nearby moves 1.5 Å, to lie between two empty sites, and then has 8 Se at 3.00 to 3.30 Å. At a charge of −2, with one unpaired electron and 73% of the atoms' spin on one Sb, its 4 nearest Se (at first 2.90 Å away) move about 0.05 Å inwards, and its nearest Sb (at first 3.05 Å away) moves about 0.25 Å inwards. At a charge of −3, its 4 nearest Se (at first 2.90 Å away) move about 0.05 Å inwards, and its nearest Sb (at first 3.05 Å away) moves about 0.1 Å outwards.", "At a charge of +1 it or the atoms near it can rearrange, but the best such structure that was found misses being stable by 0.29 eV where it comes nearest: one Sb atom nearby moves 1.5 Å, to lie between two empty sites, and then has 8 Se at 2.93 to 3.27 Å.", "At a charge of −2 the defect can capture a hole from the valence-band top, which frees 1.44 eV. The atoms then move, by 14.3 amu^½ Å in mass-weighted distance, and give 0.99 eV to phonons, so the emission peaks at 0.45 eV. Of that relaxation, 0.15 eV is the correction for the cell's size, mostly for the ions' polarisation beyond it. The motion and its forces are only those within the cell. By the forces that set off that motion, the phonons' mean energy is 9 meV, and so the Huang–Rhys factor is 107. That makes the band 0.23 eV wide at half its height in the cold, and 0.54 eV at 300 K. The two states' parabolas cross 0.05 eV up, which is the classical barrier to capture without light. Any error in HSE06's gap passes into these energies. Stiff modes rule the phonons' mean energy, so the Huang–Rhys factor is a lower bound. By these energies so much of what the capture frees goes to phonons that it would hardly give light, so its peak and width are only for information. The hole is taken from its band's edge, though by this method it first traps itself in this crystal, by perhaps 0.19 eV, which would lower the zero-phonon line by as much. In our tests in GaN, this method's emission peaks were 0.15 to 0.9 eV too low.", "At a charge of +3 at least one starting structure didn't settle, or rearranged the whole cell, and is left out.", "These further numbers aren't settled. By r²SCAN+rVV10's own states, at +3, +2, +1, −1, −2 and −3, (+3/−1) lies 0.24 eV above the valence-band top. A carrier in a wide orbital is counted from its band edge there, and moves with it from r²SCAN to HSE06. The energy of a hole in a wide orbital depends on the cell. At its one k-point, the perfect crystal's highest filled level lies 0.09 eV below the valence-band top. At a charge of 0 the search for a trapped hole found one that is bound by 0.33 eV, but only 21% of it lies on its leading atom. The distortion that traps the hole costs 0.39 eV, so that its light would peak at 1.76 eV.", "Whether a charge more positive than 0 is stable isn't known, since that turns on an energy that this method can't give.", "These numbers aren't settled, and are only for information. The charges that came out stable are +3, −1, −2 and −3. With the Fermi level at the valence-band top, the formation energy came out at 1.27 eV at a charge of +3, 1.87 eV at +2, 2.04 eV at +1 and 2.17 eV or less at 0. A bound isn't a run's energy, but that of the next charge with a weakly bound carrier added. Counted from the valence-band top, the runs put the level (+3/−1) at 0.24 eV.", "With the Fermi level less than 0.67 eV below the conduction-band bottom its energy is below zero, so it would form until it had pushed the Fermi level back.", "Only the nearest neighbours are listed, so longer bonds may be left out. HSE06 often makes so wide a gap too narrow, by a few tenths of an eV or, in the widest, by over 2 eV, so levels may lie further from one edge or both than is given, and one just inside the true gap may be missed. The edges' error also passes into the formation energies of charged states, and of those with a shallow or localised carrier."], "on_the_method": {"known_error": "This sort of defect wasn't checked systematically, but donors' levels deeper than 0.1 eV were 0.4 eV from measured ones on average, and anion vacancies' 0.6 eV; formation energies were 0.5 eV off for Schottky and Frenkel pairs, nearly all in halides, and a like calculation of neutral oxygen vacancies was 0.8 eV off."}}, "run_times": {"this_property": ["Our DFT code, r²SCAN single point (28 atoms, 18 k-points): 26 s on 4 vCPUs (Intel Xeon).", "Our DFT code, r²SCAN single point (28 atoms, 75 k-points): 8 s on 16 vCPUs (AMD EPYC).", "Our DFT code, r²SCAN single point with band energies (28 atoms, 18 k-points, bands at 24 k-points): 14 s on 16 vCPUs (AMD EPYC).", "Our DFT code, r²SCAN single point with band energies, 2 runs (28 atoms): 25 s (18 k-points, bands at 3 k-points) and 49 s (32 k-points, bands at 4 k-points) on 4 vCPUs (Intel Xeon).", "Our DFT code, HSE06 single point with band energies (28 atoms, 18 k-points, bands at 2 k-points): 3.5 min on 32 vCPUs (Intel Xeon).", "Our DFT code, r²SCAN DFPT Γ-point phonons, permittivity and Born charges with their ground state (28 atoms, 36 k-points, further k-points of its own for the field's response): 1.7 min on 16 vCPUs (AMD EPYC).", "pydefect, finite-size charge corrections, 54 runs: 2 to 4 s each on 4 vCPUs (AMD EPYC), summing to 2.5 min.", "Its runs, timed or not, include those on the perfect crystal, and any on an element, but not those behind its hull of competing phases."]}}